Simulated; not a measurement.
{"material": "amorphous SiO₂/largely crystalline HfO₂ with an oxide layer of 75% Sn and 25% W", "family": "dipole layers between amorphous silica and largely crystalline hafnia", "design": {"dopant": "Sn", "codopant": "W", "share": 25}, "added_cations_1e14_per_cm2": {"Sn": 5.44, "W": 1.81}, "method": "Learned potentials made this structure. NEP89 quenched the two films, and PET-MAD relaxed them, and then, with every mass set to 25 u, melted the middle of the stack at 5000 K, held it at 3200 K for 4.5 ps, cooled it to 1400 K in 9 ps and then to 100 K, and relaxed it. r²SCAN at 500 eV (PAW, Γ point, dipole correction) then relaxed it for up to 12 steps, towards 0.12 eV/Å. Atoms tagged 0 stayed where the potentials put them, and those tagged 2 moved as one body. The undoped stacks' and crystalline oxides' values were calculated beforehand in the DFT code, with the same PAW files. A threshold shift is the vacuum step of a blank, which is the same stack with a layer of HfO₂, less this stack's.", "check_against_measurements": "This method missed its check: for six elements, differences between mean shifts were 0.32 V off, where 0.25 was allowed and predicting no change gives 0.44. That supports a large change's direction, and not its size. The other quantities are unchecked. No measured shift was compared for Sn. No measured shift was compared for W.", "limits": "There is no silicon channel, gate metal or fixed charge, and the layer was put at the interface by hand. The potentials have no explicit long-range electrostatics. PET-MAD's energies favour large dipoles more than r²SCAN's do, so it probably exaggerates differences between layers. The slab's free faces can set its gap. The melt's height is fixed by an assumed volume for each oxide, which the added thickness mostly repeats.", "note": "This is one small glass. Its step scatters from glass to glass by 0.6 to 1.2 V, depending on the layer, so only the mean of many is a prediction. A state's shares are as the DFT code divides it among the atoms, and another division would give other shares.", "zero_of_the_shifts": "The blank only adds HfO₂ to HfO₂, which should shift nothing, yet its vacuum step lies 0.26 ± 0.05 V from that of the stack with no layer, for an unknown cause. So the zero of these shifts is unsure by about that much, and those from the blank were mostly more negative than the measured ones. This layer's mean shift is negative from the blank and positive from the stack with no layer, so the calculation doesn't show which way it moves a threshold.", "threshold_shift_of_all_cells_V": {"mean": -0.111, "standard_error": 0.076, "cells": 116, "mean_from_the_stack_with_no_layer": 0.153}, "left_out_of_the_mean_because": "the gap was under 0.2 eV", "r2SCAN": {"vacuum_step_hafnia_less_silica_eV": -1.149, "slab_gap_eV": 0.051, "highest_filled_state_shares": {"O": 0.75, "Si": 0.01, "Hf": 0.02, "Sn": 0.21, "W": 0.0}, "lowest_empty_state_shares": {"O": 0.71, "Si": 0.01, "Hf": 0.02, "Sn": 0.26, "W": 0.0}, "threshold_shift_V": -0.854, "largest_force_left_eV_per_angstrom": 0.086, "dopants": {"Sn": {"effective_coordination_number": 4.66, "oxygen_bond_angstrom": 2.031, "share_of_its_oxygens_on_Si": 0.5, "share_of_its_oxygens_on_Hf": 0.42}, "W": {"effective_coordination_number": 5.04, "oxygen_bond_angstrom": 1.871, "share_of_its_oxygens_on_Si": 0.0, "share_of_its_oxygens_on_Hf": 1.0}}, "Si_O_Si_bridges": 40, "oxygens_on_one_Si": 16, "O_O_bonds": 0}, "structure_from_the_learned_potentials": {"cell_angstrom": [10.5, 10.5, 30.0], "elements": "O O Si O Si Si Si O O O O Si O O O O O O O Si O Si O Si O Si Si O O Si O Si O O O O O Si O O Si O Si Si O O Si O O O O Si Si O O O Si O Si O O O O O O O O Si O Si Si O Hf O O Hf O Hf O O Hf O Hf O O O O O Hf Hf O O Hf O O O O Hf O O Hf O O O O O O O Hf Hf O O O O Hf O Hf O Hf Hf O O Hf Hf Hf O O Hf O O Hf O Hf O O O O Hf O Hf O O O O Sn O O O O Sn O O O O O O W Sn Sn O O Sn W O O O O Sn O O", "tags": "01110001101101101001010101101101101111000100010111111011000110001001110122111111122221211221121121211211112212212122222112221121222221112211212111111111111111111111111111", "positions_angstrom": [[1.367, 3.552, 9.078], [9.507, 2.858, 12.129], [6.889, 4.852, 9.637], [3.535, 2.164, 13.591], [2.68, 0.043, 7.283], [1.785, 3.06, 7.582], [7.221, 2.867, 5.967], [4.771, 8.625, 13.26], [8.858, 9.305, 11.031], [1.906, 1.447, 7.515], [6.21, 9.703, 11.381], [6.148, 6.597, 16.436], [5.672, 4.278, 8.67], [0.731, 3.426, 14.167], [2.41, 2.27, 15.998], [3.459, 10.0, 8.629], [2.873, 2.348, 10.867], [0.466, 3.497, 6.657], [2.461, 7.602, 8.609], [1.779, 3.661, 15.412], [6.526, 1.433, 5.566], [0.001, 6.813, 12.83], [8.234, 2.994, 7.319], [7.554, 10.148, 10.576], [9.153, 5.465, 6.589], [4.688, 5.076, 11.472], [9.178, 8.936, 14.781], [6.089, 9.77, 6.8], [7.905, 1.2, 10.737], [4.658, 9.395, 11.855], [8.081, 5.749, 8.907], [10.403, 8.835, 10.869], [10.101, 10.226, 14.302], [5.876, 3.805, 6.18], [1.337, 1.264, 12.656], [10.432, 7.241, 11.228], [5.963, 5.742, 10.649], [2.202, 3.767, 10.481], [10.291, 7.312, 7.902], [7.688, 7.738, 7.377], [4.943, 3.433, 7.49], [2.244, 10.01, 14.275], [8.811, 6.591, 7.71], [9.366, 3.856, 6.437], [3.839, 0.305, 6.135], [3.902, 8.447, 10.754], [5.399, 0.698, 6.532], [5.147, 3.748, 12.224], [9.848, 5.336, 12.972], [7.186, 2.265, 12.993], [1.516, 6.866, 13.394], [0.064, 3.893, 12.768], [7.993, 2.556, 11.629], [5.242, 8.067, 8.59], [7.586, 3.725, 10.559], [2.835, 4.824, 14.991], [3.756, 8.474, 9.161], [8.5, 3.417, 5.047], [6.584, 8.789, 7.967], [3.814, 0.247, 11.886], [1.208, 4.198, 11.655], [1.533, 9.385, 6.986], [3.312, 3.668, 7.28], [7.314, 9.8, 9.016], [9.46, 8.4, 16.271], [0.505, 9.265, 9.379], [5.182, 1.82, 7.722], [0.945, 10.354, 13.385], [7.385, 0.714, 17.253], [2.896, 1.518, 12.248], [1.046, 8.33, 8.165], [0.811, 9.431, 12.057], [8.396, 9.755, 23.418], [4.898, 0.69, 24.946], [2.038, 10.165, 17.154], [1.216, 0.303, 19.266], [1.501, 8.77, 19.003], [3.276, 6.58, 14.242], [1.475, 6.927, 20.712], [1.368, 9.62, 21.27], [10.143, 2.983, 20.794], [10.143, 5.622, 23.137], [1.391, 4.503, 23.422], [3.146, 0.367, 23.134], [3.144, 5.614, 23.128], [8.375, 9.603, 21.261], [10.146, 0.372, 23.126], [6.868, 1.196, 20.555], [1.208, 5.713, 19.103], [6.645, 7.09, 24.519], [1.393, 0.689, 24.947], [9.102, 9.012, 18.975], [5.079, 5.805, 19.314], [1.391, 3.131, 24.897], [1.308, 4.173, 21.346], [7.636, 5.954, 16.652], [4.89, 3.132, 24.9], [6.768, 2.79, 17.314], [3.143, 3.088, 22.94], [6.606, 8.158, 16.901], [6.679, 3.175, 20.719], [8.392, 5.942, 24.953], [3.136, 4.87, 19.389], [5.199, 1.476, 18.322], [4.839, 7.114, 20.897], [8.319, 2.525, 19.055], [10.144, 8.345, 22.94], [6.644, 8.344, 22.936], [6.706, 8.147, 20.817], [10.145, 7.092, 24.525], [4.894, 5.941, 24.942], [5.018, 4.399, 21.242], [10.146, 3.096, 22.939], [8.433, 3.975, 21.314], [3.145, 7.087, 24.515], [3.144, 8.34, 22.932], [10.146, 1.839, 24.52], [6.646, 0.371, 23.129], [6.645, 1.837, 24.524], [3.13, 3.378, 20.786], [0.044, 4.003, 19.114], [8.396, 0.689, 24.946], [1.394, 9.754, 23.418], [3.145, 1.837, 24.525], [9.95, 8.056, 20.712], [4.914, 9.595, 21.337], [8.394, 8.384, 24.892], [3.034, 8.41, 20.701], [4.894, 8.382, 24.89], [8.396, 3.131, 24.894], [4.894, 4.499, 23.422], [6.645, 5.618, 23.13], [8.395, 4.506, 23.424], [3.881, 7.864, 18.763], [5.756, 3.275, 15.707], [8.403, 7.073, 21.262], [1.397, 8.382, 24.891], [4.896, 9.753, 23.418], [10.036, 1.015, 20.435], [8.339, 0.385, 19.337], [1.397, 5.941, 24.948], [1.936, 2.05, 19.92], [6.64, 3.092, 22.943], [6.856, 6.883, 19.204], [3.274, 0.552, 15.596], [4.392, 9.783, 16.76], [6.416, 9.682, 19.316], [7.572, 9.31, 14.597], [0.871, 4.138, 16.693], [5.476, 2.631, 13.874], [9.9, 6.645, 19.026], [3.426, 4.84, 10.438], [3.031, 7.888, 15.75], [3.369, 10.34, 19.581], [5.506, 6.643, 14.94], [6.124, 4.003, 18.931], [5.086, 0.476, 19.797], [9.987, 2.926, 17.492], [6.477, 7.353, 13.2], [10.321, 1.027, 17.943], [8.445, 3.214, 16.396], [6.316, 9.978, 16.079], [2.703, 8.401, 17.459], [5.248, 0.752, 14.871], [1.76, 6.793, 17.528], [4.995, 5.95, 17.332], [4.629, 1.924, 20.895], [8.494, 7.419, 17.78], [9.502, 7.781, 13.673], [4.341, 6.172, 12.592]]}, "structure_after_r2SCAN": {"cell_angstrom": [10.5, 10.5, 30.0], "elements": "O O Si O Si Si Si O O O O Si O O O O O O O Si O Si O Si O Si Si O O Si O Si O O O O O Si O O Si O Si Si O O Si O O O O Si Si O O O Si O Si O O O O O O O O Si O Si Si O Hf O O Hf O Hf O O Hf O Hf O O O O O Hf Hf O O Hf O O O O Hf O O Hf O O O O O O O Hf Hf O O O O Hf O Hf O Hf Hf O O Hf Hf Hf O O Hf O O Hf O Hf O O O O Hf O Hf O O O O Sn O O O O Sn O O O O O O W Sn Sn O O Sn W O O O O Sn O O", "tags": "01110001101101101001010101101101101111000100010111111011000110001001110122111111122221211221121121211211112212212122222112221121222221112211212111111111111111111111111111", "positions_angstrom": [[1.367, 3.552, 9.078], [9.48, 2.888, 12.076], [6.85, 4.918, 9.626], [3.485, 2.252, 13.494], [2.68, 0.043, 7.283], [1.785, 3.06, 7.582], [7.221, 2.867, 5.967], [4.774, 8.894, 13.252], [8.893, 9.405, 11.048], [1.906, 1.447, 7.515], [6.288, 9.687, 11.404], [6.21, 6.954, 16.346], [5.672, 4.278, 8.67], [0.777, 3.411, 14.023], [2.465, 2.495, 15.949], [3.459, 10.0, 8.629], [2.972, 2.552, 10.802], [0.466, 3.497, 6.657], [2.461, 7.602, 8.609], [1.784, 3.804, 15.258], [6.526, 1.433, 5.566], [-0.125, 6.842, 12.813], [8.234, 2.994, 7.319], [7.594, 10.212, 10.536], [9.153, 5.465, 6.589], [4.624, 5.321, 11.406], [9.166, 9.102, 14.657], [6.089, 9.77, 6.8], [7.864, 1.27, 10.683], [4.667, 9.539, 11.77], [8.081, 5.749, 8.907], [10.399, 8.842, 10.842], [10.117, 10.304, 14.088], [5.876, 3.805, 6.18], [1.349, 1.293, 12.398], [10.325, 7.253, 11.216], [5.94, 5.894, 10.585], [2.204, 3.919, 10.428], [10.291, 7.312, 7.902], [7.688, 7.738, 7.377], [4.943, 3.433, 7.49], [2.299, 10.14, 14.093], [8.811, 6.591, 7.71], [9.366, 3.856, 6.437], [3.839, 0.305, 6.135], [3.908, 8.527, 10.757], [5.399, 0.698, 6.532], [5.057, 3.999, 12.183], [9.786, 5.351, 12.983], [7.096, 2.364, 12.911], [1.352, 6.994, 13.445], [0.037, 3.934, 12.686], [7.956, 2.625, 11.584], [5.242, 8.067, 8.59], [7.537, 3.812, 10.568], [2.858, 4.934, 14.78], [3.756, 8.474, 9.161], [8.5, 3.417, 5.047], [6.584, 8.789, 7.967], [3.92, 0.432, 11.705], [1.159, 4.315, 11.578], [1.533, 9.385, 6.986], [3.312, 3.668, 7.28], [7.314, 9.8, 9.016], [9.436, 8.675, 16.165], [0.505, 9.265, 9.379], [5.182, 1.82, 7.722], [0.99, 10.424, 13.209], [7.36, 1.179, 17.061], [2.917, 1.634, 12.105], [1.046, 8.33, 8.165], [0.883, 9.383, 11.985], [8.251, 10.423, 23.181], [4.753, 1.358, 24.708], [1.857, 10.382, 16.813], [1.104, 0.86, 19.012], [1.316, 9.288, 18.898], [3.167, 6.727, 14.134], [1.374, 7.539, 20.677], [1.207, 10.234, 21.052], [10.004, 3.527, 20.555], [9.998, 6.29, 22.899], [1.246, 5.171, 23.185], [3.001, 1.035, 22.896], [2.999, 6.282, 22.89], [8.202, 10.244, 21.033], [10.001, 1.04, 22.888], [6.712, 1.758, 20.256], [1.073, 6.181, 19.166], [6.5, 7.758, 24.281], [1.248, 1.357, 24.709], [9.018, 9.554, 18.774], [4.918, 6.331, 19.182], [1.246, 3.799, 24.659], [1.143, 4.843, 21.043], [7.665, 6.313, 16.698], [4.745, 3.8, 24.663], [6.672, 3.316, 17.117], [2.998, 3.756, 22.703], [6.626, 8.541, 16.752], [6.535, 3.735, 20.525], [8.247, 6.61, 24.715], [3.012, 5.398, 19.186], [5.087, 1.982, 17.985], [4.706, 7.71, 20.718], [8.244, 3.044, 18.78], [9.999, 9.013, 22.702], [6.499, 9.012, 22.698], [6.515, 8.788, 20.608], [10.0, 7.76, 24.287], [4.75, 6.609, 24.704], [4.883, 4.996, 21.0], [10.001, 3.764, 22.701], [8.298, 4.555, 21.043], [3.0, 7.755, 24.278], [3.0, 9.008, 22.694], [10.001, 2.507, 24.283], [6.501, 1.039, 22.891], [6.5, 2.505, 24.286], [2.991, 3.92, 20.59], [-0.11, 4.545, 18.859], [8.251, 1.357, 24.709], [1.25, 10.422, 23.18], [3.0, 2.505, 24.287], [10.033, 8.746, 20.514], [4.776, 10.226, 21.075], [8.249, 9.052, 24.654], [2.908, 8.997, 20.513], [4.749, 9.05, 24.652], [8.252, 3.799, 24.656], [4.749, 5.167, 23.184], [6.5, 6.286, 22.893], [8.25, 5.174, 23.186], [3.641, 8.237, 18.607], [5.64, 3.702, 15.512], [8.296, 7.868, 21.071], [1.252, 9.05, 24.653], [4.751, 10.421, 23.18], [9.9, 1.55, 20.167], [8.224, 0.928, 19.09], [1.252, 6.609, 24.71], [1.749, 2.602, 19.795], [6.495, 3.76, 22.705], [6.765, 7.404, 19.11], [3.248, 0.794, 15.392], [4.314, 10.107, 16.635], [6.259, 10.218, 19.033], [7.532, 9.493, 14.446], [0.84, 4.427, 16.414], [5.418, 2.879, 13.764], [9.792, 7.172, 19.095], [3.367, 5.056, 10.366], [3.054, 8.027, 15.687], [3.231, 10.892, 19.277], [5.717, 6.894, 14.787], [6.012, 4.524, 18.736], [4.944, 1.04, 19.496], [9.852, 3.433, 17.243], [6.58, 7.972, 13.319], [10.292, 1.551, 17.657], [8.326, 3.654, 16.107], [6.23, 10.382, 16.083], [2.467, 8.687, 17.266], [5.268, 1.025, 14.739], [1.414, 7.208, 17.439], [4.972, 6.407, 17.168], [4.485, 2.506, 20.569], [8.447, 7.859, 17.758], [9.292, 7.824, 13.608], [4.209, 6.427, 12.491]]}, "run_times": ["melt and quench of 2 cells with the learned potential PET-MAD, 64 runs (170 atoms): 2,104 to 5,144 s each on 4 vCPUs (AMD EPYC, Intel Xeon).", "r²SCAN relaxation, 128 runs (170 atoms): 124 to 938 s each on 16 vCPUs (AMD EPYC, Intel Xeon).", "HSE06 single point, 3 runs (170 atoms): 432 to 1,078 s each on 16 vCPUs (AMD EPYC, Intel Xeon)."]}